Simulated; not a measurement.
{"formula": "Sc4MgNi", "space_group": "F-43m", "property": "electric field gradients and quadrupole couplings", "method": {"name": "r²SCAN", "program": "our DFT code", "known_error": "In our tests on 74 crystals, none a known magnet or with a U, 83 quadrupole couplings lay typically 10% from the measured ones, but small ones can be far off, and in four salts with nearly degenerate d orbitals Fe's Mössbauer splittings were mostly 1.6 to 3 times too large."}, "notes": ["The gradients are for atoms at rest. Vzz is the tensor's principal value of largest size. A coupling is the size of eQVzz/h, for the isotope's tabulated quadrupole moment Q (Stone, IAEA, INDC(NDS)-0833, 2021). A site's number counts its element's sites in the structure's order.", "The gradient at Ni is less sure than the known error says. In our repeats of gradients over 0.3 × 10²¹ V/m² that passed our other checks, our DFT code's and VASP's sizes differed by over a quarter at 17 of 48 sites of Ni and 12 of 44 of Ir, against 4% of all others.", "The gradients are those of the magnetic state, whose order, uneven filling of the orbitals or slight distortion can give a site a gradient or an asymmetry that the structure's symmetry forbids. Where it makes a site's atoms differ, the largest is given. An NQR line leaves out the hyperfine field of that order, which would split it."], "caution": "Some of these results are doubtful; see the notes after them.", "structure": {"cell": {"a": 12.752}, "sites": [["Sc", "16e", 0.0956, 0.0956, 0.0956], ["Sc", "24f", 0.3139, 0, 0], ["Sc", "24g", 0.5641, 0.25, 0.25], ["Mg", "16e", 0.3311, 0.3311, 0.3311], ["Ni", "16e", 0.8918, 0.8918, 0.8918]], "relaxed_in": "r²SCAN", "starting_structure": "a calculated one from the Alexandria database"}, "values": {"sites": {"Sc1": {"Vzz_1e21_V_per_m2": 1.04, "asymmetry": 0.0, "Vzz_axis": "along ⟨111⟩", "isotope": "45Sc", "quadrupole_coupling_size_MHz": 5.55, "highest_NQR_line_MHz": 1.19}, "Sc2": {"Vzz_1e21_V_per_m2": 0.41, "asymmetry": 0.78, "Vzz_axis": "along ⟨110⟩ (towards a neighbouring Mg)", "isotope": "45Sc", "quadrupole_coupling_size_MHz": 2.17, "highest_NQR_line_MHz": 0.436}, "Sc3": {"Vzz_1e21_V_per_m2": -2.95, "asymmetry": 0.48, "Vzz_axis": "along ⟨110⟩", "isotope": "45Sc", "quadrupole_coupling_size_MHz": 15.7, "highest_NQR_line_MHz": 3.28}, "Mg": {"Vzz_1e21_V_per_m2": -0.25, "asymmetry": 0.0, "isotope": "25Mg", "quadrupole_coupling_size_MHz": 1.2, "highest_NQR_line_MHz": 0.36}, "Ni": {"Vzz_1e21_V_per_m2": 8.07, "asymmetry": 0.0, "isotope": "61Ni", "quadrupole_coupling_size_MHz": 31.6, "highest_NQR_line_MHz": 15.8}}}, "ground_state": {"method": "r²SCAN", "program": "our DFT code", "energy_above_hull_meV_per_atom": 18, "magnetic_order": "ferromagnetic", "kind_of_order_is_decided_in_this_method": false}, "notes_on_the_results": {"notes": ["At Mg and Ni, a coarser mesh of k-points may change the gradient by up to a quarter, or by 0.04 × 10²¹ V/m² where it is small.", "The remaining notes are on the crystal's structure and ground state.", "The magnetic order is undecided, since the lowest states are too close to rank with confidence. DFT often gives a metal weak moments that the real one lacks, so this one's may not be real."]}, "run_times": {"this_property": ["Our DFT code, r²SCAN single point with electric field gradients, 2 runs (24 atoms, spin-polarised): 1.8 min (6×6×6 k-mesh) and 2.9 min (7×7×7 k-mesh) on 16 vCPUs (Intel Xeon)."]}}